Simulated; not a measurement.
{"material": "amorphous Sc₂O₃ on monolayer MoTe₂", "family": "amorphous insulators on monolayer channels", "design": {"channel": "MoTe2", "host": "Sc", "guest": null, "share": 0.3, "nitrogen": 0}, "what": "one periodic stack of amorphous Sc₂O₃ and monolayer MoTe₂, with two interfaces", "formula": "Mo12Sc58H8O91Te24", "method": "A stack is periodic, with one perfect trigonal prismatic sheet of 12 formula units between the two faces of a film of the insulator. The film was melted and quenched alone by the learned potential PET-MAD, with every mass set to 25 u, and four hydrogens on each face, which extra anions balance (two H₂O in an oxide). Restraints kept it within 21 Å, the anions apart, and each hydrogen on an anion near its face. That potential, with D3's dispersion, laid the sheet on the film and set the stack's height. Then r²SCAN+rVV10 relaxed its atoms for up to about eight steps at Γ, and r²SCAN at one other k-point lined up the sheet and the film's middle by the potentials at their atoms. The insulator's edges are medians over 6 cells of the glass alone, which PET-MAD quenched and r²SCAN relaxed. They are from PBE0 with 1/ε∞ of exact exchange, in one snapshot of PET-MAD's zero-point and 300 K vibrations. The sheet is cut from the 2H crystal, as r²SCAN+rVV10 relaxes that. Its edges are the free sheet's in HSE06, each moved as spin–orbit coupling moves r²SCAN's. The code is our DFT code, but for the crystal, the spin–orbit shifts and the glass's ε∞, which are VASP's.", "check_against_measurements": {"summary": "This method failed its check, against 20 barriers for holes by photoemission on MoS₂ and WS₂ of one or more layers. A change of insulator was 1.31 eV off (root mean square), where 0.5 was allowed and predicting no change gives 1.28. The values were 1.0 eV off, and the worst, one each of TiO₂ and ZnO, 2.5 eV. Three changes of channel on silica were 0.95 eV off, against 0.57. Six conduction edges by internal photoemission were from 0.4 eV too low to 1.4 eV too high. These figures are from before hydrogen was tethered to the anions in the melt. The channel's gap, which the barrier for electrons subtracts, is unchecked, as are the density, the permittivity and the bonds.", "properties": {}}, "caveats": ["The barriers rest on the dipoles of the film's faces, which the potential and the assumed amount of hydrogen set, and the standard errors leave that out. The potential feels no long-range field, and nothing keeps a film unpolarised. So a stack's barriers are for the film's middle, between faces whose own can differ by 2 eV. An insulator that is grown on a sheet may meet it quite differently, and its screening of the sheet's gap isn't included.", "A stack has a gap if r²SCAN gives it over 0.3 eV at its one k-point. The others are averaged in, and the mean is unsound if they are the majority.", "By our own rule, a cell is partly crystallised if its cations' strongest Bragg peak is over half a perfect crystal's. Glassy ones have 0.15 to 0.4 of it, and some lie between.", "The hybrid's gaps of these glasses can miss those of real films by about 2 eV either way. Silica's is 9.9 eV against a measured 8.9 (Afanas'ev and Stesmans, 2000).", "The quick quench leaves defects in some films, such as molecules of water, or silicon with under four anions."], "this_stack": {"electron_barrier_ev": 2.398, "hole_barrier_ev": 2.005, "r2scan_gap_at_one_k_point_ev": 1.519}, "mean_of_all_stacks": {"electron_barrier_ev": 2.34, "hole_barrier_ev": 2.064, "percent_with_a_gap": 100.0}, "partly_crystallised": false, "strongest_bragg_peak_of_the_cations": 0.36, "closest_pair_across_without_hydrogen": {"atoms": "Te–O", "angstrom": 3.17}, "hydrogens_on_no_anion": 0, "oxygens_with_two_or_more_hydrogens": 0, "quench_ps": 14.4, "structure_from_learned_potential": {"lattice_angstrom": [[12.271, 0.0, 0.0], [-6.135, 10.627, 0.0], [0.0, 0.0, 24.772]], "sites_fractional": [["Mo", 0.1744, 0.6591, 0.0614], ["Te", 0.8404, 0.3262, 0.9886], ["Te", 0.8425, 0.3277, 0.1333], ["Mo", 0.3429, 0.9946, 0.0623], ["Te", 0.0089, 0.6604, 0.9884], ["Te", 0.0086, 0.66, 0.1338], ["Mo", 0.1764, 0.1615, 0.0609], ["Te", 0.8421, 0.827, 0.9888], ["Te", 0.8421, 0.827, 0.1339], ["Mo", 0.344, 0.4947, 0.0604], ["Te", 0.008, 0.1591, 0.9885], ["Te", 0.0096, 0.1613, 0.1333], ["Mo", 0.5118, 0.8268, 0.0628], ["Te", 0.1758, 0.4934, 0.9885], ["Te", 0.1758, 0.4917, 0.1323], ["Mo", 0.5088, 0.3269, 0.0608], ["Te", 0.1758, 0.9929, 0.9892], ["Te", 0.1754, 0.9947, 0.134], ["Mo", 0.6755, 0.6606, 0.0612], ["Te", 0.343, 0.3276, 0.9875], ["Te", 0.3426, 0.3278, 0.1331], ["Mo", 0.8417, 0.9937, 0.0617], ["Te", 0.5111, 0.6622, 0.988], ["Te", 0.5089, 0.6586, 0.1343], ["Mo", 0.6739, 0.1599, 0.0616], ["Te", 0.3463, 0.8272, 0.9913], ["Te", 0.3413, 0.8253, 0.1336], ["Mo", 0.8424, 0.4945, 0.061], ["Te", 0.5077, 0.1597, 0.9886], ["Te", 0.5084, 0.1612, 0.1345], ["Mo", 0.0087, 0.8266, 0.0615], ["Te", 0.6757, 0.4946, 0.9881], ["Te", 0.6754, 0.4933, 0.1333], ["Mo", 0.0082, 0.3264, 0.0604], ["Te", 0.675, 0.9932, 0.9893], ["Te", 0.6763, 0.9952, 0.135], ["Sc", 0.0788, 0.1248, 0.6542], ["O", 0.4288, 0.6898, 0.8393], ["O", 0.1624, 0.6089, 0.6552], ["O", 0.6731, 0.4238, 0.5103], ["O", 0.1666, 0.6146, 0.2416], ["O", 0.2258, 0.8529, 0.6907], ["Sc", 0.0984, 0.7659, 0.5082], ["Sc", 0.4938, 0.5118, 0.8345], ["Sc", 0.2732, 0.8506, 0.6071], ["Sc", 0.6396, 0.0317, 0.4207], ["O", 0.0021, 0.1384, 0.7882], ["Sc", 0.4473, 0.2229, 0.4104], ["O", 0.4229, 0.1801, 0.7337], ["O", 0.3498, 0.7653, 0.4603], ["O", 0.4634, 0.6497, 0.3973], ["O", 0.8459, 0.115, 0.5315], ["O", 0.5731, 0.0383, 0.4962], ["Sc", 0.1833, 0.2765, 0.7798], ["O", 0.2623, 0.1652, 0.6328], ["Sc", 0.2134, 0.1912, 0.3355], ["O", 0.2266, 0.4369, 0.6096], ["O", 0.2626, 0.7323, 0.7865], ["O", 0.8036, 0.6614, 0.4447], ["O", 0.4007, 0.7995, 0.6364], ["O", 0.179, 0.022, 0.2964], ["Sc", 0.4797, 0.7017, 0.4789], ["O", 0.0419, 0.2026, 0.5868], ["O", 0.5339, 0.2487, 0.5762], ["O", 0.7579, 0.2791, 0.5801], ["O", 0.0946, 0.3851, 0.7652], ["Sc", 0.8421, 0.5255, 0.4687], ["O", 0.1062, 0.5433, 0.8544], ["Sc", 0.8642, 0.1925, 0.6122], ["O", 0.9483, 0.3312, 0.6731], ["O", 0.1915, 0.5593, 0.3946], ["O", 0.9196, 0.5948, 0.5423], ["O", 0.9486, 0.0018, 0.4526], ["Sc", 0.7958, 0.8128, 0.4662], ["O", 0.4704, 0.3918, 0.4326], ["O", 0.6244, 0.6104, 0.337], ["O", 0.0424, 0.6175, 0.4508], ["O", 0.8007, 0.834, 0.3784], ["O", 0.891, 0.0853, 0.6811], ["O", 0.7821, 0.2486, 0.7654], ["O", 0.5093, 0.7889, 0.7318], ["Sc", 0.5653, 0.3764, 0.7318], ["O", 0.6721, 0.0423, 0.6093], ["Sc", 0.5877, 0.1632, 0.6336], ["Sc", 0.3898, 0.1696, 0.8122], ["Sc", 0.5815, 0.9045, 0.6656], ["Sc", 0.923, 0.2736, 0.4871], ["Sc", 0.6317, 0.7021, 0.5826], ["Sc", 0.3121, 0.7713, 0.2648], ["Sc", 0.3351, 0.6279, 0.5877], ["O", 0.002, 0.5958, 0.7493], ["O", 0.0799, 0.7646, 0.6019], ["O", 0.593, 0.6333, 0.5014], ["O", 0.7411, 0.5015, 0.7563], ["O", 0.6658, 0.3348, 0.6737], ["Sc", 0.8072, 0.6614, 0.3662], ["O", 0.4471, 0.0406, 0.8211], ["O", 0.0905, 0.0083, 0.7112], ["Sc", 0.0335, 0.9904, 0.7862], ["O", 0.9941, 0.8545, 0.5126], ["O", 0.8985, 0.5266, 0.6468], ["Sc", 0.3995, 0.8516, 0.8368], ["Sc", 0.1438, 0.4374, 0.6842], ["O", 0.6591, 0.6683, 0.8565], ["Sc", 0.3431, 0.3683, 0.6363], ["O", 0.5819, 0.6134, 0.7663], ["O", 0.2207, 0.7618, 0.3363], ["O", 0.4572, 0.7821, 0.3101], ["O", 0.6495, 0.8768, 0.4523], ["O", 0.3667, 0.3453, 0.5538], ["Sc", 0.309, 0.7344, 0.7087], ["O", 0.5036, 0.3575, 0.8151], ["Sc", 0.0331, 0.5501, 0.5892], ["Sc", 0.3759, 0.9505, 0.4696], ["Sc", 0.3459, 0.7318, 0.3814], ["O", 0.7229, 0.6056, 0.5926], ["Sc", 0.2492, 0.5498, 0.8051], ["O", 0.4723, 0.4379, 0.6917], ["O", 0.0416, 0.1675, 0.351], ["O", 0.6073, 0.2154, 0.4148], ["O", 0.1884, 0.8867, 0.4367], ["Sc", 0.841, 0.4293, 0.7195], ["O", 0.7774, 0.8646, 0.5434], ["O", 0.2438, 0.1089, 0.3963], ["O", 0.1906, 0.2924, 0.6962], ["O", 0.9716, 0.3994, 0.3531], ["Sc", 0.6112, 0.0897, 0.7786], ["Sc", 0.7885, 0.3148, 0.381], ["O", 0.9953, 0.7429, 0.349], ["O", 0.8181, 0.3461, 0.4656], ["O", 0.2341, 0.8145, 0.8761], ["O", 0.682, 0.1886, 0.3142], ["O", 0.5725, 0.0461, 0.7029], ["Sc", 0.3439, 0.1425, 0.5619], ["O", 0.4178, 0.1425, 0.4832], ["O", 0.4313, 0.2948, 0.3314], ["Sc", 0.541, 0.9884, 0.3115], ["Sc", 0.6664, 0.9579, 0.536], ["O", 0.6897, 0.9678, 0.347], ["O", 0.3177, 0.5426, 0.5117], ["Sc", 0.0366, 0.5889, 0.3693], ["O", 0.1035, 0.3379, 0.4582], ["Sc", 0.7383, 0.4446, 0.5975], ["Sc", 0.8789, 0.0372, 0.3828], ["O", 0.9033, 0.7523, 0.6733], ["O", 0.6742, 0.7967, 0.6591], ["O", 0.271, 0.3794, 0.347], ["Sc", 0.1722, 0.5586, 0.4792], ["O", 0.5997, 0.9436, 0.8201], ["O", 0.1635, 0.1288, 0.5204], ["Sc", 0.9121, 0.7581, 0.5892], ["Sc", 0.1241, 0.0133, 0.4611], ["O", 0.8299, 0.5006, 0.3799], ["Sc", 0.035, 0.7065, 0.6839], ["Sc", 0.619, 0.7753, 0.3545], ["Sc", 0.6301, 0.2381, 0.5059], ["Sc", 0.8565, 0.8825, 0.6863], ["Sc", 0.1091, 0.3636, 0.377], ["Sc", 0.501, 0.6244, 0.6991], ["O", 0.312, 0.568, 0.7222], ["O", 0.1996, 0.6753, 0.5482], ["Sc", 0.7725, 0.6622, 0.7973], ["O", 0.4136, 0.9528, 0.2577], ["Sc", 0.4549, 0.4809, 0.368], ["Sc", 0.9238, 0.2206, 0.743], ["Sc", 0.1918, 0.3376, 0.5361], ["Sc", 0.5256, 0.4504, 0.5083], ["O", 0.8419, 0.8454, 0.77], ["Sc", 0.281, 0.0483, 0.6888], ["O", 0.9657, 0.9518, 0.6135], ["O", 0.305, 0.4265, 0.8257], ["O", 0.8283, 0.1615, 0.4157], ["Sc", 0.5992, 0.7819, 0.8065], ["O", 0.895, 0.632, 0.8488], ["O", 0.5192, 0.782, 0.5535], ["O", 0.2156, 0.1335, 0.8103], ["O", 0.4637, 0.5845, 0.6189], ["Sc", 0.9639, 0.0318, 0.5426], ["O", 0.3851, 0.0403, 0.6255], ["O", 0.0825, 0.8573, 0.811], ["Sc", 0.1641, 0.8855, 0.3546], ["Sc", 0.0768, 0.6821, 0.8195], ["O", 0.4609, 0.9562, 0.387], ["O", 0.2692, 0.9293, 0.5352], ["O", 0.0391, 0.4237, 0.5374], ["H", 0.4784, 0.2911, 0.3011], ["H", 0.1715, 0.0018, 0.2586], ["H", 0.741, 0.2055, 0.2852], ["H", 0.0923, 0.5369, 0.2334], ["H", 0.1605, 0.903, 0.831], ["H", 0.2218, 0.8549, 0.9069], ["H", 0.8478, 0.5436, 0.8576], ["H", 0.1164, 0.543, 0.8929]]}, "structure_after_r2scan": {"lattice_angstrom": [[12.271, 0.0, 0.0], [-6.135, 10.627, 0.0], [0.0, 0.0, 24.772]], "sites_fractional": [["Mo", 0.1991, 0.6315, 0.0565], ["Te", 0.866, 0.2979, 0.9834], ["Te", 0.8668, 0.2987, 0.1289], ["Mo", 0.3689, 0.9666, 0.0574], ["Te", 0.0322, 0.6318, 0.9842], ["Te", 0.0323, 0.6315, 0.1291], ["Mo", 0.1997, 0.1341, 0.0569], ["Te", 0.8663, 0.7987, 0.9829], ["Te", 0.8659, 0.7977, 0.1291], ["Mo", 0.3679, 0.4657, 0.0565], ["Te", 0.0333, 0.1316, 0.9833], ["Te", 0.0333, 0.1326, 0.1295], ["Mo", 0.5352, 0.797, 0.0574], ["Te", 0.2004, 0.4649, 0.984], ["Te", 0.1996, 0.4642, 0.1285], ["Mo", 0.5331, 0.2972, 0.0564], ["Te", 0.2006, 0.9673, 0.9859], ["Te", 0.1993, 0.9654, 0.1291], ["Mo", 0.6994, 0.6321, 0.0559], ["Te", 0.3671, 0.2989, 0.9837], ["Te", 0.3674, 0.2992, 0.1294], ["Mo", 0.8681, 0.9655, 0.0566], ["Te", 0.5329, 0.6313, 0.9832], ["Te", 0.5341, 0.6305, 0.1298], ["Mo", 0.6993, 0.1318, 0.0566], ["Te", 0.3705, 0.7995, 0.9854], ["Te", 0.3666, 0.797, 0.1289], ["Mo", 0.8665, 0.465, 0.0562], ["Te", 0.5332, 0.1312, 0.9836], ["Te", 0.5343, 0.1326, 0.1302], ["Mo", 0.0316, 0.7976, 0.0564], ["Te", 0.6994, 0.4647, 0.9834], ["Te", 0.6999, 0.4652, 0.1286], ["Mo", 0.0327, 0.2972, 0.056], ["Te", 0.7004, 0.9645, 0.9842], ["Te", 0.7013, 0.9658, 0.1293], ["Sc", 0.0733, 0.1312, 0.6557], ["O", 0.4266, 0.6957, 0.8402], ["O", 0.155, 0.6163, 0.6573], ["O", 0.6663, 0.431, 0.5119], ["O", 0.1831, 0.6081, 0.2363], ["O", 0.2211, 0.8608, 0.6926], ["Sc", 0.092, 0.7719, 0.5094], ["Sc", 0.4889, 0.5225, 0.8353], ["Sc", 0.2668, 0.8579, 0.6088], ["Sc", 0.6313, 0.0383, 0.421], ["O", 0.9975, 0.1449, 0.7894], ["Sc", 0.4386, 0.2285, 0.4115], ["O", 0.4196, 0.1862, 0.7366], ["O", 0.3427, 0.7711, 0.4607], ["O", 0.4567, 0.6555, 0.3979], ["O", 0.8397, 0.1209, 0.5332], ["O", 0.566, 0.0453, 0.4968], ["Sc", 0.1781, 0.2831, 0.781], ["O", 0.2561, 0.1725, 0.6346], ["Sc", 0.2058, 0.196, 0.336], ["O", 0.2201, 0.4448, 0.6107], ["O", 0.2583, 0.7382, 0.7874], ["O", 0.7986, 0.6689, 0.4455], ["O", 0.3947, 0.8066, 0.6373], ["O", 0.1729, 0.0265, 0.2975], ["Sc", 0.4727, 0.708, 0.4797], ["O", 0.0361, 0.2088, 0.5885], ["O", 0.5275, 0.2548, 0.5774], ["O", 0.7524, 0.2863, 0.5813], ["O", 0.0894, 0.3925, 0.7668], ["Sc", 0.8352, 0.5327, 0.4705], ["O", 0.1055, 0.5514, 0.8573], ["Sc", 0.8585, 0.1988, 0.6142], ["O", 0.9422, 0.3377, 0.6748], ["O", 0.1842, 0.5632, 0.3961], ["O", 0.9152, 0.6032, 0.5438], ["O", 0.9401, 0.0061, 0.4541], ["Sc", 0.785, 0.8172, 0.4671], ["O", 0.465, 0.399, 0.4337], ["O", 0.6179, 0.6161, 0.3375], ["O", 0.0358, 0.6233, 0.452], ["O", 0.792, 0.8397, 0.3794], ["O", 0.884, 0.0921, 0.6826], ["O", 0.7744, 0.2541, 0.7666], ["O", 0.5036, 0.7958, 0.7331], ["Sc", 0.5591, 0.3829, 0.7337], ["O", 0.6651, 0.0493, 0.6107], ["Sc", 0.5814, 0.1692, 0.6351], ["Sc", 0.385, 0.179, 0.815], ["Sc", 0.5752, 0.9111, 0.667], ["Sc", 0.9138, 0.2793, 0.4886], ["Sc", 0.6263, 0.7096, 0.5839], ["Sc", 0.3089, 0.7721, 0.2645], ["Sc", 0.33, 0.6352, 0.5885], ["O", 0.9962, 0.6009, 0.7516], ["O", 0.0741, 0.7708, 0.6044], ["O", 0.5882, 0.6417, 0.502], ["O", 0.7351, 0.5071, 0.7585], ["O", 0.6592, 0.3414, 0.6749], ["Sc", 0.8017, 0.6682, 0.3669], ["O", 0.4352, 0.0439, 0.8236], ["O", 0.0844, 0.016, 0.713], ["Sc", 0.0285, 0.997, 0.7884], ["O", 0.99, 0.8623, 0.515], ["O", 0.8922, 0.534, 0.6487], ["Sc", 0.3942, 0.8558, 0.8386], ["Sc", 0.1371, 0.4444, 0.6857], ["O", 0.6561, 0.6778, 0.8572], ["Sc", 0.3362, 0.3758, 0.6378], ["O", 0.5797, 0.6227, 0.7671], ["O", 0.211, 0.7604, 0.3348], ["O", 0.4523, 0.7879, 0.3108], ["O", 0.6422, 0.8845, 0.4538], ["O", 0.3599, 0.3512, 0.5551], ["Sc", 0.3037, 0.741, 0.7097], ["O", 0.4979, 0.3669, 0.8167], ["Sc", 0.0264, 0.5563, 0.5912], ["Sc", 0.3683, 0.9558, 0.4703], ["Sc", 0.3376, 0.7345, 0.382], ["O", 0.718, 0.6134, 0.594], ["Sc", 0.2443, 0.5554, 0.8058], ["O", 0.4642, 0.4434, 0.694], ["O", 0.0341, 0.172, 0.3527], ["O", 0.5992, 0.2207, 0.4156], ["O", 0.1822, 0.8924, 0.437], ["Sc", 0.835, 0.4359, 0.7217], ["O", 0.7705, 0.8717, 0.5445], ["O", 0.2372, 0.116, 0.3977], ["O", 0.1832, 0.2992, 0.6974], ["O", 0.964, 0.405, 0.3547], ["Sc", 0.6007, 0.0975, 0.78], ["Sc", 0.7806, 0.3212, 0.3822], ["O", 0.9902, 0.7487, 0.3502], ["O", 0.8095, 0.3523, 0.4665], ["O", 0.2288, 0.8109, 0.8806], ["O", 0.6747, 0.1929, 0.3154], ["O", 0.5631, 0.0511, 0.7044], ["Sc", 0.3376, 0.1498, 0.5633], ["O", 0.4115, 0.1498, 0.4845], ["O", 0.4231, 0.3004, 0.3324], ["Sc", 0.5322, 0.9937, 0.3121], ["Sc", 0.6595, 0.9652, 0.5368], ["O", 0.6806, 0.9731, 0.3482], ["O", 0.3116, 0.5492, 0.5126], ["Sc", 0.0288, 0.594, 0.3708], ["O", 0.0949, 0.3433, 0.4598], ["Sc", 0.7315, 0.4507, 0.5998], ["Sc", 0.8698, 0.0421, 0.3844], ["O", 0.8971, 0.7591, 0.6759], ["O", 0.6681, 0.8031, 0.6602], ["O", 0.2634, 0.3836, 0.3487], ["Sc", 0.1638, 0.5631, 0.4807], ["O", 0.5922, 0.9518, 0.8205], ["O", 0.1564, 0.1348, 0.5212], ["Sc", 0.9072, 0.7648, 0.5912], ["Sc", 0.1161, 0.0189, 0.4617], ["O", 0.8231, 0.5074, 0.3813], ["Sc", 0.0298, 0.714, 0.6867], ["Sc", 0.6109, 0.7796, 0.3538], ["Sc", 0.622, 0.2445, 0.5069], ["Sc", 0.8507, 0.8903, 0.6883], ["Sc", 0.1012, 0.3674, 0.3785], ["Sc", 0.4961, 0.6313, 0.7003], ["O", 0.3068, 0.5745, 0.7229], ["O", 0.1929, 0.6808, 0.5495], ["Sc", 0.7678, 0.6702, 0.7978], ["O", 0.4032, 0.9534, 0.2582], ["Sc", 0.4481, 0.4859, 0.3686], ["Sc", 0.9178, 0.2272, 0.7448], ["Sc", 0.1836, 0.3429, 0.5375], ["Sc", 0.5188, 0.4577, 0.5094], ["O", 0.8367, 0.8545, 0.7723], ["Sc", 0.2762, 0.0563, 0.6908], ["O", 0.9585, 0.9576, 0.6153], ["O", 0.3002, 0.4334, 0.8264], ["O", 0.8198, 0.1671, 0.4172], ["Sc", 0.5975, 0.7921, 0.8071], ["O", 0.8962, 0.652, 0.8507], ["O", 0.5124, 0.7876, 0.5544], ["O", 0.2106, 0.1401, 0.8108], ["O", 0.4578, 0.5899, 0.6201], ["Sc", 0.9575, 0.037, 0.5438], ["O", 0.3781, 0.0481, 0.6269], ["O", 0.0883, 0.8648, 0.8058], ["Sc", 0.1608, 0.8899, 0.3548], ["Sc", 0.0738, 0.6888, 0.8214], ["O", 0.4508, 0.9624, 0.3869], ["O", 0.2629, 0.9346, 0.5361], ["O", 0.0316, 0.4295, 0.5388], ["H", 0.472, 0.2963, 0.3029], ["H", 0.169, 0.0073, 0.2596], ["H", 0.7366, 0.2094, 0.2878], ["H", 0.1106, 0.5258, 0.236], ["H", 0.1784, 0.9183, 0.8087], ["H", 0.2215, 0.8785, 0.8965], ["H", 0.8483, 0.5709, 0.8678], ["H", 0.1325, 0.5743, 0.8941]]}, "definitions": "The barrier for holes is the channel's valence edge less the insulator's, and that for electrons is the insulator's conduction edge less the channel's. By our own rule, the glass's valence edge passes over one filled level for every 20 anions, which in oxides usually puts it 0.2 to 0.7 eV under the highest, and with nitrogen can put it further. Its conduction edge passes over up to as many empty levels that are spread over fewer than ten atoms.", "run_times": ["r²SCAN and HSE06 on the channel in our DFT code, 2 runs (3 to 12 atoms): 17 to 235 s each on 16 vCPUs (AMD EPYC, Intel Xeon).", "melt, quench and vibrations of the glass with PET-MAD, 6 runs (105 atoms): 959 to 2,937 s each on 4 vCPUs (AMD EPYC, Intel Xeon).", "r²SCAN relaxation of the glass in our DFT code, 6 runs (105 atoms): 75 to 466 s each on 16 vCPUs (AMD EPYC, Intel Xeon).", "levels of the glass in our DFT code, once with HSE06 and twice with dielectric-dependent PBE0, 6 runs (105 atoms): 253 to 497 s each on 16 vCPUs (AMD EPYC).", "melt and quench of the film with PET-MAD, 16 runs (157 atoms): 1,163 to 3,237 s each on 4 vCPUs (AMD EPYC, Intel Xeon).", "relaxation of the sheet on the film with PET-MAD and D3, 16 runs (193 atoms): 324 to 1,124 s each on 4 vCPUs (AMD EPYC, Intel Xeon).", "r²SCAN+rVV10 relaxation of the stack in our DFT code, 16 runs (193 atoms): 97 to 194 s each on 16 vCPUs (AMD EPYC)."]}